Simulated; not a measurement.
{"reaction": "[Fe(NH₃)₄(H₂O)₂]²⁺ + NH₃ ⇌ [Fe(NH₃)₅(H₂O)]²⁺ + H₂O", "what": "Binding of NH₃, to give Fe(II) with 5 × ammonia, at a net charge of +2", "ligand": {"name": "ammonia", "as_a_neutral_molecule": "NH₃", "SMILES_without_its_movable_protons,_and_with_its_donors_numbered": "[NH3:1]"}, "about": "An equilibrium in water at 25 °C and infinite dilution, of the sort that decides what wet etches, cleans and polishes dissolve and keep in solution. A complex here has one central atom, and is given in its lowest form found, with whatever number of bound waters that has. Ions and ligands are crossed to fill series, so many of these species would really precipitate, polymerise or react further, or form too slowly to be seen, and none of that is considered.", "series": ["Binding of NH₃, to give M(II) with 5 × ammonia, at a net charge of +2", "Binding of L, with a charge of 0, to give Fe(II) with 5 × L, at a net charge of +2", "Binding of NH₃, to give Fe(II) with n × ammonia, at a net charge of +2"], "method": {"solvent": "There are two models of the water, both inside a continuum. The fuller one gives each solute 12 explicit outer waters, beyond any that are bound to its centre. The other has no outer waters. The continuum has no hydrogen bonds, and hydrates small or highly charged ions too weakly, so without outer waters a reaction that neutralises charge is often too favourable by many powers of ten.", "structures": "The learned potential OrbMol-v2, with a cheap continuum and corrections from DFT, searched the number of bound waters, the donors, the protons' places, the shape and the conformation. The lowest forms were then relaxed in B3LYP-D4 by PySCF, in C-PCM water with SMD's radii, with def2-SVP on H to F, def2-TZVP on heavier atoms (less the main groups' f functions), and diffuse functions on N, chalcogens and halogens. They were ranked by their free energy in ωB97M-V, the main method, less 8 kJ/mol for each bound water, which is our estimate of its gain from outer waters. The lowest was given outer waters, as were any close second and any likely form with one or two more bound waters, which may last only among outer ones. The lowest of those was then taken, by that method and the potential's vibrations, or by DFT's own where those were in doubt. It's used in every method. The model with no outer waters uses the form from which that cluster was begun, which needn't be its own lowest. Except under its clusters, a species is described below as it is with no outer waters.", "outer_waters": "The learned potential searched about 250 arrangements of the outer waters on that form, and B3LYP-D4 relaxed the whole of the likeliest cluster in which the solute keeps its protons and ligands. Its vibrations are from one-sided differences of DFT's forces, less the potential's estimate of their anharmonic error. A solute X has the chemical potential of X(H₂O)₁₂, less that of (H₂O)₁₂ at a twelfth of the liquid's concentration. One minimum so stands for the liquid's many arrangements. Bound waters may come off as it relaxes, which leaves more than 12 outer ones, and those further ones are subtracted at water's own chemical potential. The solute's conformation isn't searched again among the waters, so it may keep an inner hydrogen bond that they would really open. A free ligand, or an ion with only water's ligands, usually has the mean of two or three independent searches. Any CCSD(T) value with outer waters is ωB97M-V's, plus what CCSD(T) changes in the reaction without them, in which each proton is for this counted as H₃O⁺ less H₂O. There is none if a species has another form among the waters.", "free_energies": "All methods share the terms for nuclear motion: a rigid rotor with B3LYP-D4's unscaled harmonic vibrations, from differences of its forces, with Grimme's free-rotor entropy for modes under about 100 cm⁻¹. Small imaginary wavenumbers, which waters' nearly free turns often give, count as real. The terms include the spin's multiplicity and the symmetry number, which for a complex and its clusters is that of its donors on the nearest ideal polyhedron, halved if it's chiral and its ligand isn't. A linear complex has the whole molecule's, if that is larger. Other forms, conformers and orbital degeneracy aren't counted. Solutes are at 1 mol/L, and water is the pure liquid.", "energies": "Final energies are single points by PySCF, in the def2-TZVPD basis with density fitting, in SMD's continuum of water at 25 °C, with SMD18's radii for Br and I and at least 2 Å for each metal. Elements past Kr have def2's scalar-relativistic core potentials, and there is no other relativity, no spin–orbit coupling and no counterpoise correction. The second continuum is C-PCM, with 1.2 times the van der Waals radii (1.32 Å for H, and at least 2.4 Å for metals) and no surface tensions. The values in a vacuum are on the same structures. There most ions with two or more negative charges don't bind their last electrons, which only the basis holds in. Open shells are unrestricted. Several fillings of the centre's open shell were tried where its levels lie close.", "water": "With outer waters, a water molecule's chemical potential is the step from (H₂O)₁₂ to (H₂O)₁₃, by the means of about 16 searches of each. Without them, it's that of one molecule in the continuum, at 55.34 mol/L.", "properties": "Charges, spins and Wiberg's bond orders are of ωB97M-V's orbitals in SMD, in intrinsic atomic orbitals that are built on the free atoms' Hartree–Fock orbitals. The frontier levels are that calculation's too, where the lowest empty one is often a diffuse state, and the dipole is about the centre of mass.", "tests": "Of 464 species that were searched again with twice the starts, 13 came out over 14 kJ/mol lower with outer waters, which is 2.5 powers of ten in a constant, and 13 as much higher. The largest fall was 25 kJ/mol. Of 925 searches of outer waters on ions that had several, 1 ended over 25 kJ/mol above their middle one, or the lower of two. Such a stray is left out, but wouldn't be noticed in a complex with a ligand, which nearly always has only one. In 189 reactions with no outer waters, ωB97M-V/def2-QZVPPD was 2.9 kJ/mol from the main method on average (4.2% of their free energies' mean size). In 189 reactions with no outer waters, ωB97M-V by Psi4 was 0.9 kJ/mol from the main method on average (1.3% of their free energies' mean size).", "runs": "The runs below include those on rival forms, whose warnings needn't apply to the forms that are used."}, "results": [{"model": "with 12 outer waters", "equation": "[Fe(NH₃)₄(H₂O)₂]²⁺ + NH₃ ⇌ [Fe(NH₃)₅(H₂O)]²⁺ + H₂O", "known_error": "Against 553 binding constants that were measured, or follow from measured constants, ωB97M-V's values with 12 outer waters were 2.5 powers of ten off on average (50% of their mean size), with a mean error of +1.8. The other methods' average misses were: PBE0-D3(BJ) 3.3, r²SCAN-D4 2.9, CCSD(T) 2.5 (on 131). Between like-charged cases that differ only in the ion or the ligand, the 2741 changes were off by 67% of their measured mean size, and 92% of the 1754 of a power of ten or more had the right sign. Within one oxidation state, the 2708 changes were off by 67% of their measured mean size, and 92% of the 1736 of a power of ten or more had the right sign. The check of ωB97M-V, whose marks were 2 powers of ten, 50% and 85%, was missed. For the 270 with a ligand that we class, like this one, as binding by one donor, the mean error was +0.3, with a standard deviation of 1.9. For the 78 with this case's charges, the mean error was +2.4, with a standard deviation of 1.8. For the 8 with this ion, the mean error was +4.6, with a standard deviation of 3.8. For the 23 with this ligand, the mean error was +1.3, with a standard deviation of 1.1.", "scatter": "Independent searches of one solute's outer waters scatter by about 6 kJ/mol, which here is a standard deviation of about 1.5 in the value.", "log₁₀ K of binding": {"ωB97M-V": 0.7, "PBE0-D3(BJ)": -0.1, "r²SCAN-D4": -0.3}, "agreement": "The 3 methods differ in sign, and span 1.0. They share the structures and the model of the water, whose errors aren't in that spread."}, {"model": "with no outer waters", "equation": "[Fe(NH₃)₄(H₂O)₂]²⁺ + NH₃ ⇌ [Fe(NH₃)₅(H₂O)]²⁺ + H₂O", "known_error": "Against 553 binding constants that were measured, or follow from measured constants, ωB97M-V's values with no outer waters were 9.3 powers of ten off on average (185% of their mean size), with a mean error of +9.3. The other methods' average misses were: PBE0-D3(BJ) 10.0, r²SCAN-D4 10.1, LC-ωPBE-D3(BJ) 10.4, CCSD(T) 9.1 (on 188). Between like-charged cases that differ only in the ion or the ligand, the 2741 changes were off by 121% of their measured mean size, and 93% of the 1754 of a power of ten or more had the right sign. Within one oxidation state, the 2708 changes were off by 120% of their measured mean size, and 93% of the 1736 of a power of ten or more had the right sign. The check of ωB97M-V, whose marks were 2 powers of ten, 50% and 85%, was missed. For the 270 with a ligand that we class, like this one, as binding by one donor, the mean error was +6.9, with a standard deviation of 5.1. For the 78 with this case's charges, the mean error was +4.3, with a standard deviation of 3.5. For the 8 with this ion, the mean error was +8.9, with a standard deviation of 8.7. For the 23 with this ligand, the mean error was +3.0, with a standard deviation of 1.5.", "log₁₀ K of binding": {"ωB97M-V": 1.9, "PBE0-D3(BJ)": 2.6, "r²SCAN-D4": 2.1, "LC-ωPBE-D3(BJ)": 2.7}, "agreement": "The 4 methods agree in sign, and span 0.8, or 42% of ωB97M-V's value. They share the structures and the model of the water, whose errors aren't in that spread.", "in_another_continuum": {"ωB97M-V in C-PCM": 1.5}}], "free_energy's_parts_kJ_per_mol": {"ωB97M-V energy in a vacuum": -31.0, "ωB97M-V SMD solvation": 4.3, "B3LYP-D4 nuclear motion, with spin and symmetry": 15.6, "total with no outer waters": -11.1, "ωB97M-V change to the model with outer waters": 7.0, "total with 12 outer waters": -4.2}, "species": [{"species": "[Fe(NH₃)₄(H₂O)₂]²⁺", "spin": "quintet", "spins_tried": ["quintet", "singlet"], "ωB97M-V_⟨S²⟩": 6.006, "coordination_number": 6, "shape": "octahedral", "opposite_each_other": ["H₂O and NH₃", "H₂O and NH₃", "NH₃ and NH₃"], "bonds_to_the_centre": [{"donor": "NH₃", "B3LYP-D4_lengths_Å": [2.188, 2.19, 2.204, 2.211], "ωB97M-V_bond_orders": [0.2, 0.2, 0.19, 0.19]}, {"donor": "H₂O", "B3LYP-D4_lengths_Å": [2.265, 2.267], "ωB97M-V_bond_orders": [0.12, 0.12]}], "ωB97M-V_charges_e": {"Fe": 1.39, "NH₃, on average": 0.12, "H₂O, on average": 0.07}, "ωB97M-V_spin_on_the_centre": 3.78, "most_positive_proton": {"on": "O", "ωB97M-V_charge_e": 0.427, "B3LYP-D4_bond_length_Å": 0.97}, "ωB97M-V_levels_eV": {"highest filled": -8.368, "lowest empty": 0.537}, "ωB97M-V_dipole_D": 3.31, "ωB97M-V_SMD_solvation_energy_kJ_per_mol": -809.3, "B3LYP-D4_zero_point_energy_kJ_per_mol": 520.6, "symmetry_number": 2, "searched": {"relaxations by the learned potential": 880, "constitutions ranked by DFT": 20, "forms that DFT began to relax": 19}, "other_forms": [{"form": "[Fe(NH₃)₄(H₂O)]²⁺", "spin": "quintet", "shape": "trigonal bipyramidal", "donors": {"NH₃": 4, "H₂O": 1}, "free_energy_above_it_with_no_outer_waters_kJ_per_mol": {"ωB97M-V": 9.5, "PBE0-D3(BJ)": 4.1, "r²SCAN-D4": 7.8, "LC-ωPBE-D3(BJ)": 2.0}}, {"form": "[Fe(NH₃)₄(H₂O)₂]²⁺", "spin": "singlet", "shape": "octahedral", "donors": {"NH₃": 4, "H₂O": 2}, "free_energy_above_it_with_no_outer_waters_kJ_per_mol": {"ωB97M-V": 68.0, "PBE0-D3(BJ)": 111.7, "r²SCAN-D4": 70.0, "LC-ωPBE-D3(BJ)": 82.5}}], "its_clusters_with_outer_waters": [{"hydrogen_bonds_given_to_the_outer_waters": 7, "hydrogen_bonds_taken_from_them": 1, "ωB97M-V_charge_on_them_e": 0.3, "B3LYP-D4_bonds_to_the_centre_Å": {"NH₃": [2.19, 2.206, 2.215, 2.218], "H₂O": [2.24, 2.266]}, "ωB97M-V_chemical_potential_less_that_with_no_outer_waters_kJ_per_mol": 3.8}]}, {"species": "NH₃", "spin": "singlet", "most_positive_proton": {"on": "N", "ωB97M-V_charge_e": 0.304, "B3LYP-D4_bond_length_Å": 1.023}, "ωB97M-V_most_negative_donor's_charge_e": -0.91, "ωB97M-V_levels_eV": {"highest filled": -10.225, "lowest empty": 1.528}, "ωB97M-V_dipole_D": 2.06, "ωB97M-V_SMD_solvation_energy_kJ_per_mol": -13.8, "B3LYP-D4_zero_point_energy_kJ_per_mol": 88.7, "symmetry_number": 3, "searched": {"relaxations by the learned potential": 88, "constitutions ranked by DFT": 1, "forms that DFT began to relax": 1}, "its_clusters_with_outer_waters": [{"hydrogen_bonds_given_to_the_outer_waters": 0, "hydrogen_bonds_taken_from_them": 1, "ωB97M-V_charge_on_them_e": -0.11, "ωB97M-V_chemical_potential_less_that_with_no_outer_waters_kJ_per_mol": 13.4}, {"hydrogen_bonds_given_to_the_outer_waters": 0, "hydrogen_bonds_taken_from_them": 1, "ωB97M-V_charge_on_them_e": -0.12, "ωB97M-V_chemical_potential_less_that_with_no_outer_waters_kJ_per_mol": 7.4}, {"hydrogen_bonds_given_to_the_outer_waters": 1, "hydrogen_bonds_taken_from_them": 1, "ωB97M-V_charge_on_them_e": -0.1, "ωB97M-V_chemical_potential_less_that_with_no_outer_waters_kJ_per_mol": 12.0}]}, {"species": "[Fe(NH₃)₅(H₂O)]²⁺", "spin": "quintet", "spins_tried": ["quintet", "singlet"], "ωB97M-V_⟨S²⟩": 6.007, "coordination_number": 6, "shape": "octahedral", "opposite_each_other": ["H₂O and NH₃", "NH₃ and NH₃", "NH₃ and NH₃"], "bonds_to_the_centre": [{"donor": "NH₃", "B3LYP-D4_lengths_Å": [2.217, 2.219, 2.219, 2.22, 2.229], "ωB97M-V_bond_orders": [0.19, 0.19, 0.19, 0.19, 0.18]}, {"donor": "H₂O", "B3LYP-D4_lengths_Å": [2.297], "ωB97M-V_bond_orders": [0.11]}], "ωB97M-V_charges_e": {"Fe": 1.38, "NH₃, on average": 0.11, "H₂O": 0.07}, "ωB97M-V_spin_on_the_centre": 3.78, "most_positive_proton": {"on": "O", "ωB97M-V_charge_e": 0.425, "B3LYP-D4_bond_length_Å": 0.97}, "ωB97M-V_levels_eV": {"highest filled": -8.195, "lowest empty": 0.64}, "ωB97M-V_dipole_D": 1.79, "ωB97M-V_SMD_solvation_energy_kJ_per_mol": -788.1, "B3LYP-D4_zero_point_energy_kJ_per_mol": 556.2, "symmetry_number": 4, "searched": {"relaxations by the learned potential": 880, "constitutions ranked by DFT": 11, "forms that DFT began to relax": 13}, "other_forms": [{"form": "[Fe(NH₃)₅]²⁺", "spin": "quintet", "shape": "trigonal bipyramidal", "donors": {"NH₃": 5}, "free_energy_above_it_with_no_outer_waters_kJ_per_mol": {"ωB97M-V": 7.7, "PBE0-D3(BJ)": 2.6, "r²SCAN-D4": 6.1, "LC-ωPBE-D3(BJ)": 0.6}}, {"form": "[Fe(NH₃)₅(H₂O)]²⁺", "spin": "singlet", "shape": "octahedral", "donors": {"NH₃": 5, "H₂O": 1}, "free_energy_above_it_with_no_outer_waters_kJ_per_mol": {"ωB97M-V": 52.9, "PBE0-D3(BJ)": 95.1, "r²SCAN-D4": 52.8, "LC-ωPBE-D3(BJ)": 65.4}}], "B3LYP-D4_harmonic_wavenumbers_cm⁻¹": "40 45 65 70 75 82 99 104 107 131 134 137 141 149 165 202 237 291 318 326 335 342 446 450 461 484 498 500 517 527 530 535 566 1173 1175 1178 1182 1186 1581 1587 1588 1589 1590 1590 1591 1592 1594 1594 1596 3449 3450 3451 3451 3452 3562 3563 3563 3563 3563 3564 3564 3564 3565 3566 3760 3840", "B3LYP-D4_atoms_Å": "Fe 0.000 0.000 0.000; N 0.601 -2.076 0.507; H -0.060 -2.543 1.134; H 1.515 -2.124 0.964; H 0.667 -2.663 -0.329; N 0.180 0.457 2.164; H -0.448 -0.106 2.743; H -0.039 1.435 2.369; H 1.125 0.294 2.523; N 2.111 0.580 -0.422; H 2.620 0.855 0.422; H 2.163 1.380 -1.057; H 2.657 -0.168 -0.857; N -0.333 -0.505 -2.133; H -0.003 -1.448 -2.355; H -1.322 -0.478 -2.393; H 0.152 0.126 -2.776; N -0.766 2.032 -0.458; H -1.740 2.021 -0.773; H -0.736 2.643 0.361; H -0.231 2.506 -1.190; O -2.193 -0.581 0.356; H -2.610 -0.202 1.145; H -2.380 -1.532 0.407", "its_clusters_with_outer_waters": [{"hydrogen_bonds_given_to_the_outer_waters": 7, "hydrogen_bonds_taken_from_them": 1, "ωB97M-V_charge_on_them_e": 0.23, "B3LYP-D4_bonds_to_the_centre_Å": {"NH₃": [2.217, 2.221, 2.221, 2.227, 2.241], "H₂O": [2.276]}, "ωB97M-V_chemical_potential_less_that_with_no_outer_waters_kJ_per_mol": 12.7}], "the_first_cluster's_B3LYP-D4_atoms_Å": "Fe 0.000 0.000 0.000; N 0.257 -2.137 0.547; H -0.088 -2.365 1.482; H 1.246 -2.404 0.519; H -0.247 -2.748 -0.103; N 0.153 0.430 2.174; H -0.474 -0.173 2.714; H -0.106 1.393 2.400; H 1.096 0.285 2.541; N 2.196 0.354 -0.276; H 2.586 1.053 0.360; H 2.414 0.674 -1.223; H 2.725 -0.513 -0.130; N -0.143 -0.591 -2.142; H 0.267 -1.515 -2.289; H -1.098 -0.637 -2.500; H 0.363 0.055 -2.751; N -0.423 2.108 -0.540; H -1.423 2.316 -0.543; H 0.007 2.759 0.120; H -0.066 2.350 -1.472; O -2.261 -0.194 0.169; H -2.605 0.354 0.920; H -2.548 -1.110 0.395; O -1.727 -1.088 -5.319; H -2.166 -1.608 -4.599; H -0.800 -1.371 -5.305; O -2.099 -1.449 3.279; H -2.375 -2.000 2.514; H -2.403 -1.929 4.063; O -5.282 -3.694 -4.000; H -5.636 -3.407 -4.857; H -6.028 -3.597 -3.387; O 0.495 2.293 -3.463; H -0.397 2.035 -3.798; H 0.775 3.029 -4.027; O 3.343 -2.493 0.266; H 3.967 -2.635 0.995; H 3.709 -3.009 -0.469; O -2.005 1.387 -4.204; H -1.882 0.527 -4.687; H -2.502 1.957 -4.811; O -3.593 0.198 -2.202; H -3.037 0.717 -2.823; H -3.093 0.156 -1.352; O -3.038 -2.273 -3.222; H -3.324 -1.410 -2.824; H -3.863 -2.738 -3.496; O -3.166 1.017 2.433; H -2.579 1.774 2.653; H -2.809 0.241 2.917; O -2.963 -2.750 0.928; H -2.557 -3.210 0.147; H -3.912 -2.938 0.883; O -1.630 3.311 2.875; H -0.980 3.310 3.595; H -1.123 3.570 2.090; O -1.744 -3.696 -1.295; H -2.210 -3.209 -2.025; H -1.827 -4.635 -1.514"}], "run_times": ["a search by a learned potential (OrbMol-v2, with a cheap continuum), with single points by B3LYP-D4 in C-PCM water in PySCF, 4 runs (23 to 27 atoms): 127 to 252 s each on 16 vCPUs (AMD EPYC, Intel Xeon).", "relaxation of the likeliest forms by B3LYP-D4 in C-PCM water, in PySCF, 5 runs (20 to 24 atoms): 76 to 936 s each on 8 vCPUs (AMD EPYC, Intel Xeon).", "a search by a learned potential (OrbMol-v2, with a cheap continuum), with single points and forces by B3LYP-D4 in C-PCM water in PySCF, 4 runs (24 to 27 atoms): 199 to 345 s each on 16 vCPUs (AMD EPYC).", "a search by a learned potential (OrbMol-v2, with a cheap continuum), with single points by B3LYP-D4 in C-PCM water in PySCF, 2 runs (3 to 4 atoms): 18 to 19 s each on 8 vCPUs (AMD EPYC, Intel Xeon).", "relaxation of the likeliest forms by B3LYP-D4 in C-PCM water, in PySCF, 2 runs (3 to 4 atoms): 17 to 23 s each on 4 vCPUs (AMD EPYC).", "vibrations by B3LYP-D4 in C-PCM water, in PySCF, 2 runs (3 to 4 atoms): 5 to 7 s each on 4 vCPUs (AMD EPYC).", "def2-TZVPD single points in PySCF, in four functionals in SMD water, and in ωB97M-V also in C-PCM and a vacuum, 15 runs (3 to 24 atoms): 11 to 808 s each on 4 vCPUs (AMD EPYC).", "vibrations by B3LYP-D4 in C-PCM water, in PySCF, 6 runs (20 to 24 atoms): 326 to 681 s each on 16 vCPUs (AMD EPYC, Intel Xeon).", "a search of outer waters by a learned potential (OrbMol-v2, with a cheap continuum), 5 runs (40 to 60 atoms): 514 to 1,153 s each on 32 vCPUs (AMD EPYC).", "relaxation with outer waters by B3LYP-D4 in C-PCM water, in PySCF, 5 runs (40 to 60 atoms): 252 to 2,345 s each on 16 vCPUs (AMD EPYC, Intel Xeon).", "vibrations with outer waters by B3LYP-D4 in C-PCM water, in PySCF, 11 runs (40 to 60 atoms): 763 to 2,092 s each on 32 vCPUs (AMD EPYC, Intel Xeon).", "def2-TZVPD single points in PySCF, in three functionals in SMD water, 2 runs (59 to 60 atoms): 1,345 to 1,575 s each on 16 vCPUs (AMD EPYC).", "def2-TZVPD single points in PySCF, in three functionals in SMD water, 3 runs (40 atoms): 663 to 699 s each on 8 vCPUs (AMD EPYC)."]}